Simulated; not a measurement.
{"film": "amorphous In–Zn oxide (In:Zn = 1:5)", "defect": "one added H", "method": "Plane-wave PAW DFT in VASP 6.6.1, with the potentials In_d, Ga_d_GW, Zn, O and H, at 450 eV, in a periodic amorphous cell of about 72 metal atoms, made self-consistent at the one k-point (¼, ¼, ¼). Each run begins with a rough one in PBEsol, which in a charged cell gives a BRMIX warning, as it starts from neutral atoms. Every run is a single point at a structure that r²SCAN relaxed in our DFT code, in a cell that a learned potential had quenched. A defect's structure is a minimum from a search about one site. It needn't be the lowest there, nor its charge the stable one. The cell has one defect for about 100 O, and a uniform background cancels any charge. Its O are matched to the perfect film's by the least movement, which also names any vacant site, and a distance from the defect is from the nearest of that site and its H. r²SCAN and LAK are meta-GGAs, and HSE06 is a screened hybrid. A shift is a core electron's binding energy, as XPS sees it, less its element's mean in the perfect cell. An initial-state shift has no hole, and is that of the depth of r²SCAN's 1s level, for the metals too. A shift with the hole comes from the cost in total energy of taking an electron from one atom's O 1s, In 3d, Ga 2p or Zn 2p shell and out of the cell, while the valence electrons relax, without spin, and the atoms and the other core electrons are held. That cost less the 1s level's depth is set against its mean over eight O, or two atoms of that metal, drawn at random from the perfect cell, and the difference is added to the initial-state shift. A defect's cell is aligned with the perfect one on the levels of the half of the atoms that lie furthest from the defect. The atoms described are any hydroxyl's O, the nearest metal to any H on metal and, where electrons are trapped, the nearby metal or pair of metals whose spheres gain most s electrons in r²SCAN. Beside an H, those must also match the metals that hold the electrons in our DFT code. If that leaves no O or no metal, the most changed one is added, which is that within 4 Å whose 1s level the defect moves most, up or down. In, Ga and Zn count as bonded to O within 2.65, 2.35 and 2.5 Å, and to H within 2.45, 2.2 and 2.25, and H to O within 1.3.", "film's_making": "The film is modelled by 6 cubic, periodic and stoichiometric cells of 150 atoms, with no surface and no hydrogen of their own. A learned potential cooled each from a melt, at 30 K/ps from 1,900 to 700 K, at no pressure. Most compositions were cooled more slowly, but those like this one then tend to crystallise. 2 more of this film's cells were dropped for beginning to crystallise. r²SCAN relaxed the cells to zero pressure, though a cube keeps a shear stress of about 1 GPa, and aged them: it put a vacancy (neutral, and +2) or a proton at each O, or a hydride beside each metal atom, relaxed, undid that and relaxed again, and kept any form that was over 0.04 eV lower with no O–O or metal–metal bond. A wider search can still find lower ones. A sputtered or ALD film isn't made so, and its structure may differ.", "known_errors": "An initial-state shift can have the wrong sign beside a defect: in our first 450 or so defects, r²SCAN's hole added 0.4 to 1.0 eV at a hydroxyl, and took 0.3 to 1.0 eV from a metal with trapped electrons, 0.2 ± 0.1 from a hydride's metal and 0.1 ± 0.2 from an O beside a vacancy. Beside a charged defect that was alone, with no free carriers, the shifts would be roughly 0.2 eV higher for each positive charge and lower for each negative one, which can be 100% of them, and that isn't added. The few drawn atoms leave the zero of the shifts with a hole unsure by about 0.04 eV, or 8% of a shift of 0.5 eV. In five defects' cells, a cutoff of 600 eV or four k-points moved r²SCAN's shifts by at most 0.01 eV, or 2% of their mean size. Between gases, such shifts were within about 5% of those of PySCF with all electrons, though each metal had only two or three gases. No larger cell was tried, and no second code has repeated a film.", "lab_check": "Against hydroxyls' measured O 1s shifts in eight crystalline hydroxides and oxyhydroxides, r²SCAN's were 14% (0.16 eV) off on average, mostly too small, which passes our bar of 25%. LAK's and HSE06's were 12% off. In amorphous InGaZnO₄, ZnGa₂O₄ and ZnAl₂O₄, seven separations of O 1s from a metal's line, less the same in that metal's own oxide, were 92% (0.23 eV) off in r²SCAN, which misses that bar, though the sources themselves scatter by 0.1 to 0.3 eV. The shifts of metal–metal bonds in GaSe and InSe had the right sign and were 33% too small, but are too few for a test. No shift at a vacancy or a hydride was checked.", "series": "XPS shifts: added H atoms in amorphous In–Zn oxide (In:Zn = 1:5)", "cell": {"name": "cell 5, site 147", "atoms_with_no_defect": "In12 Zn60 O78", "side_Å": 12.18, "film's_density_g/cm³": 5.92}, "charge": "−1", "hydrogen_is": "a hydroxyl", "atoms_within_4_Å_of_the_defect_or_described_below,_by_their_numbers_in_this_cell,_xyz_in_Å": "H 150: 0.00 0.00 0.00; O 85: 0.14 0.88 -0.42; O 121: 0.25 -1.49 1.17; O 147: -1.71 -1.11 -1.11; Zn 38: 0.57 1.82 1.36; Zn 70: -1.87 1.01 -1.00; Zn 26: 2.00 -0.78 1.46; In 0: 1.73 0.50 -1.90; In 3: -0.06 -2.52 -0.78; O 80: 2.83 0.17 -0.13; Zn 65: -0.91 -0.80 2.63; O 82: -0.58 1.09 2.65; O 123: 1.52 -1.68 -1.87; O 146: -2.62 1.87 0.52; In 11: -3.11 -1.90 0.35; O 96: -0.06 3.57 0.81; O 112: -2.10 1.07 -2.92; O 115: 0.84 2.25 -2.89; In 10: 0.56 3.53 -1.22; O 120: -1.64 -3.38 0.58; O 118: 2.35 2.42 1.76; O 143: -2.88 -0.79 2.39; Zn 57: -2.12 -0.89 -3.06; Zn 40: -0.09 -3.40 1.86; Zn 66: -2.71 1.42 2.47; Zn 53: 3.83 -0.68 2.92", "about_this_form": ["Its H is bonded as at charge +1, and metals nearby trap the two further electrons. Except in Ga-rich films with no In, such forms nearly always lie over their site's form at +1 in HSE06, even with the Fermi level at the conduction edge."], "atoms": [{"line": "O 1s of atom 85", "is": "a hydroxyl's O", "neighbours_(and_how_many_O_each_metal_has)": "Zn at 2.07 Å (4 O), Zn at 2.10 Å (4 O), In at 2.20 Å (5 O); H at 0.982 Å", "from_the_defect_Å": 0.98, "in_the_perfect_film": "Zn at 1.98 Å (4 O), Zn at 2.00 Å (4 O), In at 2.08 Å (5 O), In at 2.29 Å (6 O)", "moved_from_there_Å": 0.42, "initial-state_shift_in_r²SCAN_eV": 1.24, "of_which_the_change_from_the_perfect_film_eV": 1.41, "shift_with_the_hole_eV": {"r²SCAN": 1.89, "LAK": 2.06, "HSE06": 1.94}}, {"line": "Zn 2p of atom 26", "is": "a metal with a share of the trapped electrons", "neighbours": "O at 1.91 and 2.03 Å; nearest metal Zn at 2.34 Å", "from_the_defect_Å": 2.6, "in_the_perfect_film": "O at 1.99, 2.00, 2.04 and 2.11 Å; nearest metal Zn at 2.66 Å", "moved_from_there_Å": 1.14, "s_electrons_gained_in_r²SCAN": 0.15, "initial-state_shift_in_r²SCAN_eV": 1.41, "of_which_the_change_from_the_perfect_film_eV": 0.93, "shift_with_the_hole_eV": {"r²SCAN": 0.66, "LAK": 0.63, "HSE06": 0.64}}, {"line": "Zn 2p of atom 53", "is": "a metal with a share of the trapped electrons", "neighbours": "O at 1.96, 1.98 and 1.99 Å; nearest metal Zn at 2.34 Å", "from_the_defect_Å": 4.86, "in_the_perfect_film": "O at 1.92, 1.98, 2.00 and 2.02 Å; nearest metal Zn at 2.78 Å", "moved_from_there_Å": 0.18, "s_electrons_gained_in_r²SCAN": 0.08, "initial-state_shift_in_r²SCAN_eV": 0.7, "of_which_the_change_from_the_perfect_film_eV": 0.64, "shift_with_the_hole_eV": {"r²SCAN": -0.05, "LAK": -0.13, "HSE06": -0.12}}], "other_atoms_within_4_Å": {"columns": "the atom (and its neighbours), its distance from the defect in Å, its initial-state shift in r²SCAN, and the change in that from the perfect film, in eV", "rows": ["O 121 (InZn3, was Zn4) 1.91 0.42 0.34", "O 147 (In2Zn2) 2.32 -0.20 -0.01", "Zn 38 (4 O) 2.35 0.15 0.06", "Zn 70 (4 O) 2.35 0.08 0.09", "In 0 (5 O) 2.62 0.62 0.36", "In 3 (6 O, was 5 O) 2.63 0.04 -0.17", "O 80 (InZn3) 2.84 0.29 0.28", "Zn 65 (4 O) 2.90 0.19 0.22", "O 82 (Zn4) 2.93 -0.24 -0.40", "O 123 (In2Zn2) 2.94 0.19 0.03", "O 146 (InZn3, was InZn4) 3.26 -0.44 -0.45", "In 11 (6 O) 3.66 -0.06 -0.29", "O 96 (In2Zn2) 3.66 -0.24 0.09", "O 112 (InZn3) 3.75 -0.20 0.01", "O 115 (In2Zn2) 3.76 0.29 0.50", "In 10 (5 O, was 6 O) 3.78 0.00 0.41", "O 120 (In3Zn, was In2Zn2) 3.80 -0.35 -0.43", "O 118 (Zn4) 3.81 0.00 0.36", "O 143 (In2Zn3) 3.83 0.37 0.05", "Zn 57 (4 O) 3.83 -0.10 0.08", "Zn 40 (4 O, was 5 O) 3.88 0.49 0.20", "Zn 66 (5 O, was 4 O) 3.94 -0.21 -0.35"]}, "initial-state_shifts_in_r²SCAN_of_the_cell's_77_O_other_than_a_hydroxyl's": {"mean_change_from_the_perfect_film_of_the_12_within_4_Å_eV": 0.03, "greatest_eV": {"here": 0.69, "at_the_same_sites_in_the_perfect_film": 0.9}, "number_over_+0.8_eV": {"here": 0, "at_the_same_sites_in_the_perfect_film": 1}}, "rough_addition_to_the_shifts_beside_the_defect_if_it_were_alone,_with_no_background_or_free_carriers,_as_a_point_charge_in_the_film's_calculated_static_permittivity_eV": -0.23, "mean_seconds_for_one_hole_on_16_vCPUs,_with_the_last_two_starting_from_r²SCAN's_orbitals": {"the start in PBEsol": 166, "r²SCAN": 259, "LAK": 320, "HSE06": 1990}, "run_times": ["r²SCAN ground state, with core levels and field gradients, in VASP, 2 runs (150 to 151 atoms): 380 to 415 s each on 16 vCPUs (Intel Xeon).", "single points with a core hole in r²SCAN, then LAK, then HSE06, in VASP, 3 runs (151 atoms): 2,418 to 3,079 s each on 16 vCPUs (AMD EPYC).", "LAK ground state, with core levels and field gradients, in VASP (151 atoms): 479 s on 16 vCPUs (AMD EPYC).", "HSE06 ground state, with core levels and field gradients, in VASP (151 atoms): 2,652 s on 16 vCPUs (AMD EPYC)."]}